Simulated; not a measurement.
{"formula": "VCu4ZnAl2", "space_group": "P4/mmm", "property": "Bader charges", "method": {"name": "r²SCAN, with Bader's analysis of the density", "program": "our DFT code", "known_error": "In our tests on over 100 crystals, our DFT code's and VASP's mean charges of an element differed by 0.01 e in the median, and by about 0.3 e at most, in perchlorates, where our DFT code's match a calculation with all the electrons."}, "notes": ["Sites are numbered by element in the order of the structure's list, and are given only where an element's atoms differ by 0.05 e or more.", "A Bader charge is not an oxidation state: in a salt it's usually smaller, and in an alloy it also counts how the atoms share the space.", "Our own script averages the atoms' charges, and gives any maximum of the density on a bond between two like atoms of a non-metal or metalloid to those atoms.", "Electrons between the atoms, as in an electride, count as an atom's unless the density has a maximum there.", "The remaining notes are on the crystal's structure and ground state.", "r²SCAN can give a metal moments that are too large, or that the real one lacks, and can choose the wrong order."], "caution": "The crystal's structure or ground state is in some doubt; see the notes after the results.", "structure": {"cell": {"a": 3.998, "c": 6.438}, "sites": [["V", "1a", 0, 0, 0], ["Cu", "4i", 0, 0.5, 0.258], ["Zn", "1d", 0.5, 0.5, 0.5], ["Al", "1b", 0, 0, 0.5], ["Al", "1c", 0.5, 0.5, 0]], "relaxed_in": "r²SCAN", "starting_structure": "a calculated one from the Open Quantum Materials Database"}, "values": {"mean_charges_e": {"V": 0.92, "Cu": -0.93, "Zn": 0.08, "Al": 1.37}, "charges_of_unlike_sites_e": {"Al1": 1.47, "Al2": 1.26}, "mean_basin_volumes_Å3": {"V": 11.1, "Cu": 15.6, "Zn": 12.4, "Al": 8.5}}, "ground_state": {"method": "r²SCAN", "program": "our DFT code", "energy_above_hull_meV_per_atom": 69, "magnetic_order": "antiferromagnetic"}, "notes_on_the_results": {"notes": ["The remaining notes are on the crystal's structure and ground state.", "In its magnetic order, a distortion strains the crystal by up to 0.4%, which is averaged out in the structure that is given."]}, "run_times": {"this_property": ["Our DFT code, r²SCAN single point with Bader charges (16 atoms, 432 k-points, spin-polarised): 24 s on 16 vCPUs (AMD EPYC)."]}}